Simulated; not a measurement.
{"formula": "CoSbS", "space_group": "Pbca", "property": "band gap", "method": {"name": "HSE06, without phonons or spin–orbit coupling, but for the values that name the coupling", "program": "dft", "known_error": "In our tests on eight compounds of Cr, Fe, Co or Ni without moments, HSE06's gap was always wider than the measured one, by 0.5 to 2.3 eV, about as much as it lay above plain r²SCAN's."}, "notes": ["If this gap lies between the filled and the empty d levels of Co, HSE06 may overstate it, since in pyrite it sets such levels over 1 eV farther apart than GW does (Zhang and Jiang, 2021, Front. Chem. 9, 747972).", "HSE06's band edges were sought on its k-mesh, at points where the ground state's bands lie at or near their edges, and where its own levels pointed to a narrower gap. So a place that symmetry doesn't fix is usually taken from those bands, and is only rough.", "The change that spin–orbit coupling makes to the gap is from HSE06 made self-consistent with it.", "Coordinates of k are in the reciprocal axes of the conventional cell."], "caution": "The crystal's structure or ground state is in some doubt; see the notes after the results.", "values": {"band_gap_eV": 1.0, "gap_type": "indirect", "valence_top_at": "near k = (0, 0.24, 0.33)", "conduction_bottom_at": "near k = (0.29, 0, 0)", "least_direct_gap_eV": 1.24, "least_direct_gap_at": "near k = (0, 0, 0.33)", "band_gap_with_spin_orbit_eV": 1.01, "least_direct_gap_with_spin_orbit_eV": 1.25}, "measured": ["Measured: band gap 0.69 eV (polycrystal, Arrhenius slope of the intrinsic resistivity above 700 K).", "Measured: band gap 0.69 eV (undoped, from high-temperature resistivity, Arrhenius fit of resistivity).", "Measured: band gap 0.5 eV (pararammelsbergite type, thermal gap, from data above 600 K, resistivity vs temperature)."], "structure": {"cell": {"a": 5.845, "b": 5.924, "c": 11.669}, "sites": [["Co", "8c", 0.0152, 0.1801, 0.1401], ["Sb", "8c", 0.1297, 0.1916, 0.9305], ["S", "8c", 0.1254, 0.5563, 0.1859]], "relaxed_in": "r²SCAN", "starting_structure": "a calculated one from the Materials Project"}, "ground_state": {"method": "r²SCAN", "program": "dft", "energy_above_hull_meV_per_atom": 50, "band_gap_eV": 0.5, "band_gap_with_spin_orbit_eV": 0.51, "magnetic_order": "none"}, "notes_on_the_results": {"notes": ["The remaining notes are on the crystal's structure and ground state.", "The crystal lies 50 meV per atom above another structure of this formula, a measured one (COD 9004094) in space group Pbca too but with its atoms arranged differently."]}, "run_times": {"this_property": ["HSE06 single point with band energies (24 atoms, 75 k-points, bands at 10 k-points): 81 s on 32 vCPUs (AMD EPYC).", "HSE06 single point with band energies (24 atoms, 8 k-points, bands at 3 k-points): 37 s on 16 vCPUs (AMD EPYC).", "HSE06 single point (24 atoms, 75 k-points): 3.0 min on 32 vCPUs (AMD EPYC).", "HSE06+SOC single point with band energies (24 atoms, 8 k-points, bands at 3 k-points): 3.6 min on 32 vCPUs (AMD EPYC).", "Together these used 4.4 vCPU-hours."]}}